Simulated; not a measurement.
{"formula": "Sc4Co2Rh", "space_group": "R-3m", "property": "magnetic ground state among collinear orders", "method": {"name": "r²SCAN", "program": "dft", "known_error": "On metals of V to Ni other than oxides and halides in our tests, it told rightly whether a magnet has a net moment or is an antiferromagnet in 82 of 96, made strong magnets' net moments 14% too large on average, and gave moments to 13 of 22 that have no magnetic order. Its competing phases and elements may have used any of our builds. Put on one zero, their energies agreed within 0.13 meV per atom in nine of ten, but about one magnetic run in fifty ended in another state."}, "notes": ["The moments are spins alone, and a site's is that within a sphere whose radius is about 0.4 of its atom's shortest bond.", "r²SCAN puts the magnetic metals Cr, Fe and Co too low in energy beside many of their compounds, so one that has been made can seem unstable, most of all where that element is among its competing phases.", "Plain r²SCAN's moments in the antiferromagnetic metals that we tested were about right where the measured ones are large, but 1 to 2 μB too high where those are about 2 μB or less. Plain r²SCAN also gives moments, small or large, to many metals that have no magnetic order."], "caution": "Some of these results are doubtful; see the notes after them.", "structure": {"cell": {"a": 4.44, "c": 21.595}, "sites": [["Sc", "6c", 0, 0, 0.1274], ["Sc", "6c", 0, 0, 0.3789], ["Co", "6c", 0, 0, 0.2531], ["Rh", "3a", 0, 0, 0]], "relaxed_in": "r²SCAN", "starting_structure": "a calculated one from the Alexandria database"}, "values": {"magnetic_order": "antiferromagnetic", "kind_of_order_is_decided_in_this_method": true, "net_moment_μB_per_formula_unit": 0.0, "site_moments_μB": {"Co": [0.91, -0.91], "Rh": [0.11, -0.11]}, "list_of_orders": [{"order": "the ground state's order (spins opposed in 2/3 of the Co–Co pairs at 4.29 Å and 2/3 at 4.50 Å)", "energy_meV_per_magnetic_atom": -27}, {"order": "spins opposed in 2/3 of the Co–Co pairs at 4.29 Å and 1/3 at 4.50 Å (0.7 μB on Co)", "energy_meV_per_magnetic_atom": -9.5}, {"order": "spins opposed in none of the Co–Co pairs at 4.29 Å and all at 4.50 Å (0.3 μB on Co)", "energy_meV_per_magnetic_atom": -0.2}, {"order": "no moments", "energy_meV_per_magnetic_atom": 0}]}, "ground_state": {"method": "r²SCAN", "program": "dft", "energy_above_hull_meV_per_atom": 110}, "notes_on_the_results": {"notes": ["By their coarse meshes of k-points, the list's energies can be several meV off.", "Spins are opposed in 2/3 of the Co–Co pairs at 4.31 Å and in 2/3 at 4.44 Å. The spins form alternating (110) layers, 2.2 Å apart. Only some starts reach its moments, and DFT often gives such a metal moments that the real one lacks, so this one's may not be real.", "This is the lowest state found from 11 collinear starts. The list's distances and energies, per Co, are from rougher runs with fewer k-points, on the structure relaxed from parallel spins. With the two compared states relaxed and with the full k-points, this state lies 34 meV per Co below the state without moments.", "In its magnetic order, a distortion strains the crystal by up to 0.5%, which is averaged out in the structure that is given."]}}